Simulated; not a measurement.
{"formula": "CaH2At2", "space_group": "C2/m", "property": "effective masses", "method": {"name": "r²SCAN+rVV10 without spin–orbit coupling or phonons, as the bare bands' conductivity masses, averaged over each edge's carriers at 300 K", "program": "The DFT code and BoltzTraP2 26.3.1", "known_error": "Without spin–orbit coupling, masses in compounds of Tl, Pb, Bi, Po or At can be far off, and in our tests on two lead chalcogenides were about four times the measured ones or more."}, "notes": ["The layers lie in the ab plane.", "A carrier's mass is the harmonic mean over directions.", "The distance to the next band is the least at one k-point, among the states within 0.1 eV of the edge.", "Spin–orbit coupling on its heavy atoms can change the masses markedly.", "Values are capped at 50 mₑ. A heavier mass is only rough, and the interpolation's noise can make it far too light.", "Coordinates of k are in the reciprocal axes of the conventional cell.", "The remaining notes are on the crystal's structure and ground state.", "Nearly all the compounds of At from which the hull is built are copies of like elements' compounds, so a missing competing phase is likelier than usual.", "Spin–orbit coupling, left out unless a result names it, is strong in At. In our r²SCAN tests it raised four astatides' formation energies by 0.2 eV per At atom, lowered KAtF₄'s by as much, and narrowed the astatides' gaps by up to 0.9 eV.", "The gap in r²SCAN+rVV10 is typically 20 to 30% too narrow, by our tests.", "With spin–orbit coupling a gap in r²SCAN+rVV10 is usually too narrow, so it needn't be nearer the real one than the gap without."], "structure": {"cell": {"a": 7.887, "b": 4.565, "c": 8.885, "beta": 90.34}, "sites": [["Ca", "2a", 0, 0, 0], ["H", "4i", 0.0424, 0, 0.5187], ["At", "4i", 0.3325, 0, 0.7899]], "relaxed_in": "r²SCAN+rVV10", "starting_structure": "a guess, made by putting other elements into another crystal's structure, with its cell estimated from like compounds, by learned potentials and a fit to DFT's volumes"}, "values": {"electron_mass_mₑ": 0.81, "electron_masses_by_direction_mₑ": {"along b": 0.5, "at 10° from the normal to the bc plane": 0.74, "at 10° from c": 2.7}, "electron_mass_within_layers_mₑ": 0.6, "electron_density_of_states_mass_mₑ": 1.3, "effective_density_of_conduction_states_at_300_K_per_cm3": 3.9e+19, "conduction_bottom_at": "zone-boundary point k = (1, 0, −0.5)", "distance_to_the_next_conduction_band_eV": 1.13, "hole_mass_mₑ": 1.2, "hole_masses_by_direction_mₑ": {"along b": 0.81, "along a": 0.81, "along c": "over 50"}, "hole_mass_within_layers_mₑ": 0.81, "hole_density_of_states_mass_mₑ": 3.5, "effective_density_of_valence_states_at_300_K_per_cm3": 1.7e+20, "valence_top_at": "Γ", "distance_to_the_next_valence_band_eV": 0.0}, "ground_state": {"method": "r²SCAN+rVV10", "program": "dft", "energy_above_hull_meV_per_atom": 19, "magnetic_order": "none"}, "notes_on_the_results": {"notes": ["Holes, whose edge lies at Γ: 0.81 mₑ along b, 0.81 along a and 250 along c, with a harmonic mean of 1.22. Within the layers the harmonic mean is 0.81. Their density-of-states mass, with all bands and valleys, is 3.54 mₑ. Two bands meet at the edge, to within 5 meV.", "The remaining notes are on the crystal's structure and ground state.", "The crystal's relaxation began in space group P-1 with 5 atoms in the primitive cell, and ended within 0.03 Å of the higher symmetry of space group C2/m."]}, "run_times": {"this_property": ["r²SCAN+rVV10 single point with band energies, 5 runs (5 atoms, 60 k-points): from 7 s (bands at 264 k-points) to 18 s (bands at 293 k-points) on 16 vCPUs, summing to 67 s.", "BoltzTraP2, band interpolation and Boltzmann transport (5 atoms, 4 bands, 698 irreducible k-points): 12 s on 4 vCPUs (Intel Xeon).", "Together these used 19 vCPU-minutes."]}}